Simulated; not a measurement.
{"fragment": "Rh(cyclo[CCHCHCHCH])", "formula": "RhC5H4", "covered_by": "Cl*, 3 in the cell, or 3.0 a nm²", "face": "RhAl(110)", "about": "Part of a network of reactions for the thermal atomic layer deposition of RhAl on itself. The slab was cut from the crystal at rev-vdW-DF2's lattice (a = 2.990 Å), and is 6.4 Å thick, with its lowest 50% of atoms held and Al and Rh outermost. In rev-vdW-DF2 it had the lowest surface energy of 8 endings of 5 low-index faces that aren't polar, each in its smallest cell, at chemical potentials midway between those of the film's equilibria with its two neighbouring solids. In rev-vdW-DF2's tests of this slab with Cl, CO and an adatom, a finer k-mesh than the energies' moved an energy of adsorption by up to 0.04 eV (2.3%), a wider cell (where the site was the same) by 0.009 eV (0.5%), and more held layers by 0.06 eV (3.7%), where the percentages are of those energies' mean size.", "method": "Plane-wave PAW DFT in our DFT code. rev-vdW-DF2 made the structures and vibrations, from starts that learned potentials proposed, and r²SCAN+rVV10, optB88-vdW and RPBE are single points on those structures. optB88-vdW is close kin to rev-vdW-DF2, so their agreement shows little. RPBE has no dispersion, so it binds large fragments too weakly, to the slab and to each other. A star marks what is adsorbed. Energies are electronic, with no zero-point energy unless they say so. PET-MAD ran with D3 dispersion. The slab is Al32Rh32, with its lowest 32 atoms held, in a cell of 1.01 nm² by 25 Å, with a dipole correction. Its k-mesh is 2×2 shifted for structures and 3×3 for energies, which are extrapolated from a Gaussian smearing of 0.2 eV. Each energy had a search for lower electronic states. rev-vdW-DF2's also tested for a magnet, and the other methods have spin only where it found one. In a bond or a structure the slab's atoms are marked (s) and the layer's (l), and z is from the slab's highest atom under the layer alone. Atoms count as bonded within 1.22 times the sum of their covalent radii plus 0.1 Å, and hollows of different stacking aren't told apart. Wavenumbers are with the slab held still, so by the reduced mass the stretch of a bond to one of its atoms is too low, by up to about half where that atom is much the lighter. The layer is held still too, so the stretch of a heavy atom's bond to one of its light atoms can be several times too low. The layer's copies are spectators, and whatever the equation names is added to them. Every structure has that same count, which stay whole on the slab but are arranged anew, and its energy is taken against the layer alone, as its own search arranged it, which needn't be the lowest way. What is added can squeeze the spectators into the rest of a small cell, which can cost more than on a wide face at this coverage. Only a metal atom that is added, bare or in a complex, may bond to spectators, and not if one of its ligands is their like. Any other bond to one counts as another species, and so as another step. Whether such a layer would form, or last at a process's temperature, isn't tested here.", "the_layer_alone_in_rev-vdW-DF2": {"copies_by_their_bonds": {"Cl to 1 Al and 2 Rh": 3}}, "known_errors": ["Against 9 binding energies of H, O and small molecules on Ru, Rh and Ir, derived from measurements, the mean absolute error was 0.33 eV (29% of the mean size) in rev-vdW-DF2, 0.49 (43%) in r²SCAN+rVV10, 0.33 (29%) in optB88-vdW and 0.29 (25%) in RPBE. In rev-vdW-DF2, all of them were too strong. RPBE's error is mostly that of NH₃ and two alkanes, which it binds too weakly or not at all. In rev-vdW-DF2, 7 differences between them of over 0.2 eV (0.61 on average) were 25% off, and 100% had the right sign. So rev-vdW-DF2 missed our pass mark (0.2 eV and 25%, with differences under 50% off and 85% right in sign). Trends between faces are barely tested. No measured case had a halogen, a precursor or a large ligand, or was on Mo or a compound.", "In all 26 whole reactions that were checked against tabulated enthalpies (of metal halides, carbonyls and RuO₄), all four methods put the way from the gaseous precursor to the film too far uphill, by a mean 1.6 to 1.9 eV a molecule (47% to 57% of the mean size). Their spread doesn't show this error, and how it's shared among the steps is unknown.", "That check is of clean faces. Among spectators only two values were checked, water's binding among O on Ru and CO's barrier to burning among O on Rh (with 0.44 of a layer, against the measured 0.5), and the mean absolute error was 0.18 eV (20% of the mean size) in rev-vdW-DF2, 0.33 (37%) in r²SCAN+rVV10, 0.18 (21%) in optB88-vdW and 0.27 (30%) in RPBE. These are too few for a pass.", "A lower arrangement may exist. A fragment that is no step's reactant has seldom had such a start.", "Of 161 random states and tops on covered faces, a search twice as long from another seed found one lower by over 0.1 eV for 29 (18%), by 1.12 eV at most, and only a higher one for 25. It found one for 1 of the 2 that had none.", "In 14 random cases with no spin in the narrower cells, VASP's r²SCAN+rVV10 gave the saddles' heights over their two ends within 0.008 eV of this program's on average (1.0% of their mean size), and 0.04 eV at worst."], "search": "The learned potential PET-MAD relaxed 72 starts, and then 32 changes to the lowest. Another learned potential relaxed the lowest again. DFT relaxed 5 of the proposed structures.", "reaction": "Rh(solid) + 5 CH4(g) → Rh(cyclo[CCHCHCHCH])* + 8 H2(g)", "its_energy_eV": {"covered": {"rev-vdW-DF2": 6.03, "r²SCAN+rVV10": 6.68, "optB88-vdW": 5.98, "RPBE": 7.55, "range": "1.57 eV, 24% of their mean size (0.70 eV without RPBE)", "signs": "agree"}, "clean": {"rev-vdW-DF2": 6.27, "r²SCAN+rVV10": 6.92, "optB88-vdW": 6.28, "RPBE": 7.5}}, "rise_from_the_clean_face_eV": {"rev-vdW-DF2": -0.24, "r²SCAN+rVV10": -0.24, "optB88-vdW": -0.3, "RPBE": 0.05, "range": "0.35 eV, 169% of their mean size (0.06 eV without RPBE)", "signs": "differ, but only by RPBE's"}, "in_rev-vdW-DF2": {"bonded": "Rh to 2 Al and 2 Rh; C to 1 Al and 1 Rh; C to 1 Rh (×2); Rh to a spectator's Cl", "bonded_on_the_clean_face": "Rh to 2 Al and 2 Rh; C to 1 Rh", "bonds_to_the_slab_Å": {"Rh1–Al(s)": [2.34, 2.43], "Rh1–Rh(s)": [2.73, 2.84], "C2–Al(s)": [1.97], "C2–Rh(s)": [2.43], "C3–Rh(s)": [2.29], "C9–Rh(s)": [2.31]}, "own_bonds_Å": {"C2–C3": 1.46, "Rh1–C5": 2.3, "C3–C5": 1.47, "Rh1–C7": 2.14, "C5–C7": 1.43, "C2–C9": 1.44, "C7–C9": 1.46}, "bader_charge_e": -1.41, "bader_charges_e": {"Rh1": -0.54, "C2": -0.67, "C3": -0.12, "C5": -0.08, "C7": -0.1, "C9": -0.1}, "work_function_eV": {"the_layer_alone": 5.12, "with_it": 4.78}, "wavenumbers_cm-1": "101 135 153 155 176 221 248 305 377 567 574 642 738 774 790 823 853 962 999 1023 1045 1117 1237 1276 1302 1370 3050 3054 3069 3101", "to_the_nearest_spectators_Å": ["Rh1–Cl(l) 2.35", "H6–Cl(l) 3.35", "Rh1–Cl(l) 4.89"], "structure_Å": "Rh1 0.00 0.00 1.69; C2 -3.39 0.93 1.62; C3 -3.17 -0.44 2.06; H4 -3.99 -1.10 2.36; C5 -1.93 -0.45 2.85; H6 -1.65 -1.28 3.51; C7 -1.46 0.89 2.98; H8 -0.84 1.27 3.80; C9 -2.30 1.72 2.14; H10 -2.34 2.80 2.28; Al(s) 0.82 1.46 -0.08; Al(s) -0.91 -1.12 -0.15; Rh(s) -1.72 1.40 -0.08; Rh(s) 1.74 -1.06 -0.13; Al(s) -4.53 1.52 0.12; Rh(s) -3.43 -1.01 -0.14; Cl(l) 1.73 -1.45 2.36; Cl(l) -1.62 -4.18 1.84; Cl(l) 1.59 4.62 1.85"}, "notes": ["Rh(cyclo[CCHCHCHCH])* is bound differently on the clean face (Rh to 2 Al and 2 Rh; C to 1 Rh), so the two faces' values are of unlike states."], "run_times": ["a search for a fragment's layers with the learned potential PET-MAD (80 atoms): 2,173 s on 16 vCPUs (AMD EPYC).", "anneals by molecular dynamics, and relaxations with a learned potential, and not DFT (67 atoms): 84 s on one shared H100.", "relaxations with a learned potential, and not DFT, 2 runs (67 to 77 atoms): 2 to 3 s each on one shared H100.", "rev-vdW-DF2 relaxation of a slab in our DFT code, 10 runs (67 to 77 atoms): 34 to 253 s each on 16 vCPUs (AMD EPYC, Intel Xeon).", "rev-vdW-DF2 single point on a slab in our DFT code, with a search for lower electronic states, 5 runs (67 to 77 atoms): 22 to 403 s each on 16 vCPUs (AMD EPYC, Intel Xeon).", "a search for a fragment's poses with the learned potential PET-MAD (74 atoms): 378 s on 16 vCPUs (AMD EPYC).", "a search for a fragment's poses among spectators with the learned potential PET-MAD (77 atoms): 165 s on 16 vCPUs (AMD EPYC).", "r²SCAN+rVV10 single point on a slab in our DFT code, with a search for lower electronic states, 2 runs (67 to 77 atoms): 91 to 126 s each on 16 vCPUs (AMD EPYC).", "optB88-vdW single point on a slab in our DFT code, with a search for lower electronic states, 2 runs (67 to 77 atoms): 33 to 54 s each on 16 vCPUs (AMD EPYC, Intel Xeon).", "RPBE single point on a slab in our DFT code, with a search for lower electronic states, 2 runs (67 to 77 atoms): 30 to 54 s each on 16 vCPUs (AMD EPYC, Intel Xeon).", "rev-vdW-DF2 force constants of an adsorbate by finite differences in our DFT code, 2 runs (77 atoms): 360 to 609 s each on 16 vCPUs (AMD EPYC, Intel Xeon)."]}